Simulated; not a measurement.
{"series": "Hf adatoms on bare faces of compounds and semiconductors", "what_changes": "the substrate", "about": "These values are gathered from the members' own records, and the series may have further members that aren't given here. A pair of members is compared in the methods that have both. The methods disagree on it if two put it in opposite orders, each by more than any stated margin, and it's otherwise too close to tell if one is within that margin. Signs are counted likewise. A percentage is null where the mean size is within the margin. Agreement between methods doesn't show that they're right.", "quantities": [{"quantity": "barrier for hopping, in the easiest direction, in eV", "methods_and_checks": ["Plane-wave PAW in the DFT code. Sites and paths were searched on a learned potential that was corrected to each member's first method, and were converged in every semilocal one, while any hybrid's values are single points. A barrier for hopping is the highest saddle on the lowest route that was found from the adatom's lowest site to a copy of it, less that site's energy. On flat faces, mostly of metals, r²SCAN+rVV10's barriers have a median error of 26% against 87 measurements, which misses our mark of 20%. Only 9 of them weren't on metals."], "members": [{"member": "bare AlN(10-10)", "note": "Its own record lists a doubt, and the adatom is only metastable on the surface. A rearranged structure has an adsorption energy of -6.10 eV in r²SCAN+rVV10.", "r²SCAN+rVV10": 1.077, "rev-vdW-DF2": 1.084, "PBEsol": 1.267, "HSE06": 0.99}, {"member": "bare CoSi₂(111), ending in a Si–Co–Si trilayer", "r²SCAN+rVV10": 1.757, "rev-vdW-DF2": 1.494, "RPBE": 1.585}, {"member": "bare GaAs(110)", "note": "Its own record lists a doubt.", "r²SCAN+rVV10": 1.284, "rev-vdW-DF2": 1.119, "PBEsol": 1.065, "HSE06": 1.301}, {"member": "bare MgO(100)", "note": "Its own record lists a doubt.", "r²SCAN+rVV10": 0.845, "rev-vdW-DF2": 0.794, "PBEsol": 0.785, "HSE06": 0.753}, {"member": "bare NiAl(110)", "r²SCAN+rVV10": 0.627, "rev-vdW-DF2": 0.652, "RPBE": 0.574}, {"member": "bare RuAl(110)", "note": "Its own record lists a doubt.", "rev-vdW-DF2": 1.39, "r²SCAN+rVV10": 1.395, "RPBE": 1.28}, {"member": "bare Si(100), with buckled dimers (p(2×2))", "note": "Its own record lists a doubt.", "r²SCAN+rVV10": 1.954, "rev-vdW-DF2": 1.911, "PBEsol": 2.009, "HSE06": 1.992}, {"member": "bare TaC(100)", "r²SCAN+rVV10": 0.176, "rev-vdW-DF2": 0.118, "RPBE": 0.095}, {"member": "bare TiC(100)", "r²SCAN+rVV10": 0.632, "rev-vdW-DF2": 0.542, "RPBE": 0.608}, {"member": "bare TiN(100)", "note": "Its own record lists a doubt.", "r²SCAN+rVV10": 0.337, "rev-vdW-DF2": 0.161, "RPBE": 0.216}, {"member": "bare TiN(111), ending in Ti", "note": "Its own record lists a doubt.", "rev-vdW-DF2": 0.148, "r²SCAN+rVV10": 0.19, "RPBE": 0.147}, {"member": "bare WC(0001), ending in W", "r²SCAN+rVV10": 0.262, "rev-vdW-DF2": 0.157, "RPBE": 0.167}, {"member": "bare ZrN(100)", "note": "Its own record lists a doubt.", "r²SCAN+rVV10": 1.079, "rev-vdW-DF2": 0.796, "RPBE": 0.897}, {"member": "bare β-Mo₂N(001)", "note": "Its own record lists a doubt.", "rev-vdW-DF2": 0.718, "r²SCAN+rVV10": 0.899, "RPBE": 0.726}, {"member": "bare θ-TaN(0001), ending in Ta", "note": "Its own record lists a doubt.", "rev-vdW-DF2": 0.217, "r²SCAN+rVV10": 0.283, "RPBE": 0.225}], "agreement": {"margin": 0.02, "all methods": {"on_each_member's_sign": {"agree": 15, "disagree": 0}, "on_each_pair's_order": {"agree": 95, "disagree": 4, "too_close_to_tell": 6}}, "rev-vdW-DF2 against r²SCAN+rVV10": {"on_each_member's_sign": {"agree": 15, "disagree": 0}, "on_each_pair's_order": {"agree": 96, "disagree": 2, "too_close_to_tell": 7}, "mean_difference": -0.0997, "mean_absolute_difference_as_percent_of_the_mean_size": 12.2, "mean_absolute_difference_in_changes_between_members_as_percent_of_their_mean_size": 16.3}, "RPBE against r²SCAN+rVV10": {"on_each_member's_sign": {"agree": 11, "disagree": 0}, "on_each_pair's_order": {"agree": 51, "disagree": 0, "too_close_to_tell": 4}, "mean_difference": -0.102, "mean_absolute_difference_as_percent_of_the_mean_size": 14.6, "mean_absolute_difference_in_changes_between_members_as_percent_of_their_mean_size": 10.9}, "PBEsol against r²SCAN+rVV10": {"on_each_member's_sign": {"agree": 4, "disagree": 0}, "on_each_pair's_order": {"agree": 5, "disagree": 1}, "mean_difference": -0.0085, "mean_absolute_difference_as_percent_of_the_mean_size": 10.2, "mean_absolute_difference_in_changes_between_members_as_percent_of_their_mean_size": 38.0}, "HSE06 against r²SCAN+rVV10": {"on_each_member's_sign": {"agree": 4, "disagree": 0}, "on_each_pair's_order": {"agree": 6, "disagree": 0}, "mean_difference": -0.031, "mean_absolute_difference_as_percent_of_the_mean_size": 4.5, "mean_absolute_difference_in_changes_between_members_as_percent_of_their_mean_size": 14.0}}}, {"quantity": "barrier for hopping, in any other direction, in eV", "methods_and_checks": ["Plane-wave PAW in the DFT code. Sites and paths were searched on a learned potential that was corrected to each member's first method, and were converged in every semilocal one, while any hybrid's values are single points. A barrier for hopping is the highest saddle on the lowest route that was found from the adatom's lowest site to a copy of it, less that site's energy. On flat faces, mostly of metals, r²SCAN+rVV10's barriers have a median error of 26% against 87 measurements, which misses our mark of 20%. Only 9 of them weren't on metals."], "members": [{"member": "bare AlN(10-10)", "note": "Its own record lists a doubt, and the adatom is only metastable on the surface. A rearranged structure has an adsorption energy of -6.10 eV in r²SCAN+rVV10.", "r²SCAN+rVV10": 3.311, "rev-vdW-DF2": 3.22, "PBEsol": 3.52, "HSE06": 3.158}, {"member": "bare GaAs(110)", "note": "Its own record lists a doubt.", "r²SCAN+rVV10": 1.401, "rev-vdW-DF2": 1.217, "PBEsol": 1.246, "HSE06": 1.387}, {"member": "bare NiAl(110)", "r²SCAN+rVV10": 0.91, "rev-vdW-DF2": 0.841, "RPBE": 0.764}], "agreement": {"margin": 0.02, "all methods": {"on_each_member's_sign": {"agree": 3, "disagree": 0}, "on_each_pair's_order": {"agree": 3, "disagree": 0}}, "rev-vdW-DF2 against r²SCAN+rVV10": {"on_each_member's_sign": {"agree": 3, "disagree": 0}, "on_each_pair's_order": {"agree": 3, "disagree": 0}, "mean_difference": -0.115, "mean_absolute_difference_as_percent_of_the_mean_size": 6.1, "mean_absolute_difference_in_changes_between_members_as_percent_of_their_mean_size": 4.8}, "PBEsol against r²SCAN+rVV10": {"on_each_member's_sign": {"agree": 2, "disagree": 0}, "on_each_pair's_order": {"agree": 1, "disagree": 0}, "mean_difference": 0.027, "mean_absolute_difference_as_percent_of_the_mean_size": 7.7, "mean_absolute_difference_in_changes_between_members_as_percent_of_their_mean_size": 19.1}, "HSE06 against r²SCAN+rVV10": {"on_each_member's_sign": {"agree": 2, "disagree": 0}, "on_each_pair's_order": {"agree": 1, "disagree": 0}, "mean_difference": -0.0835, "mean_absolute_difference_as_percent_of_the_mean_size": 3.5, "mean_absolute_difference_in_changes_between_members_as_percent_of_their_mean_size": 7.3}}}, {"quantity": "adsorption energy, in eV", "methods_and_checks": ["Plane-wave PAW in the DFT code. Sites and paths were searched on a learned potential that was corrected to each member's first method, and were converged in every semilocal one, while any hybrid's values are single points. An adsorption energy is from the clean slab and the free atom, and is negative where the atom binds. Against 26 measured adsorption energies of metal atoms, nearly all on metals, r²SCAN+rVV10's median error is 26% (0.53 eV; always guessing the measured median gives 15%), and it binds too strongly in 21. That misses our mark of 10%."], "members": [{"member": "bare AlN(10-10)", "note": "Its own record lists a doubt, and the adatom is only metastable on the surface. A rearranged structure has an adsorption energy of -6.10 eV in r²SCAN+rVV10.", "r²SCAN+rVV10": -4.991, "rev-vdW-DF2": -4.829, "PBEsol": -5.27, "HSE06+D3(BJ)": -4.866}, {"member": "bare CoSi₂(111), ending in a Si–Co–Si trilayer", "r²SCAN+rVV10": -7.94, "rev-vdW-DF2": -7.272, "RPBE": -6.716}, {"member": "bare GaAs(110)", "note": "Its own record lists a doubt.", "r²SCAN+rVV10": -5.371, "rev-vdW-DF2": -5.306, "PBEsol": -5.774, "HSE06+D3(BJ)": -5.297}, {"member": "bare GaN(10-10)", "note": "Its own record lists a doubt, and the adatom is only metastable on the surface. A rearranged structure has an adsorption energy of -7.89 eV in r²SCAN+rVV10.", "r²SCAN+rVV10": -5.8, "rev-vdW-DF2": -5.951, "PBEsol": -6.174, "HSE06+D3(BJ)": -5.565}, {"member": "bare Ge(100), with buckled dimers (p(2×2))", "note": "Its own record lists a doubt, and the adatom is only metastable on the surface.", "r²SCAN+rVV10": -6.455, "rev-vdW-DF2": -6.066, "PBEsol": -6.702, "HSE06+D3(BJ)": -6.244}, {"member": "bare InP(110)", "note": "Its own record lists a doubt, and the adatom is only metastable on the surface. A rearranged structure has an adsorption energy of -5.82 eV in r²SCAN+rVV10.", "r²SCAN+rVV10": -4.922, "rev-vdW-DF2": -4.918, "PBEsol": -5.483, "HSE06+D3(BJ)": -4.772}, {"member": "bare MgO(100)", "note": "Its own record lists a doubt.", "r²SCAN+rVV10": -2.151, "rev-vdW-DF2": -1.918, "PBEsol": -2.196, "HSE06+D3(BJ)": -2.053}, {"member": "bare NiAl(110)", "r²SCAN+rVV10": -5.105, "rev-vdW-DF2": -4.965, "RPBE": -4.314}, {"member": "bare NiSi(010), in the setting Pnma, whose b is the shortest axis", "note": "Its own record lists a doubt, and the adatom is only metastable on the surface. A rearranged structure has an adsorption energy of -7.60 eV in r²SCAN+rVV10.", "r²SCAN+rVV10": -7.149, "rev-vdW-DF2": -6.828, "RPBE": -6.26}, {"member": "bare RuAl(110)", "note": "Its own record lists a doubt.", "rev-vdW-DF2": -7.034, "r²SCAN+rVV10": -7.156, "RPBE": -6.268}, {"member": "bare Si(100), with buckled dimers (p(2×2))", "note": "Its own record lists a doubt.", "r²SCAN+rVV10": -6.53, "rev-vdW-DF2": -6.124, "PBEsol": -6.753, "HSE06+D3(BJ)": -6.255}, {"member": "bare TaC(100)", "r²SCAN+rVV10": -4.681, "rev-vdW-DF2": -4.687, "RPBE": -3.905}, {"member": "bare TiC(100)", "r²SCAN+rVV10": -4.806, "rev-vdW-DF2": -4.787, "RPBE": -4.052}, {"member": "bare TiN(100)", "note": "Its own record lists a doubt.", "r²SCAN+rVV10": -3.868, "rev-vdW-DF2": -3.841, "RPBE": -3.008}, {"member": "bare TiN(111), ending in Ti", "note": "Its own record lists a doubt.", "rev-vdW-DF2": -5.342, "r²SCAN+rVV10": -5.529, "RPBE": -4.79}, {"member": "bare WC(0001), ending in W", "r²SCAN+rVV10": -5.896, "rev-vdW-DF2": -5.519, "RPBE": -4.881}, {"member": "bare ZrN(100)", "note": "Its own record lists a doubt.", "r²SCAN+rVV10": -4.26, "rev-vdW-DF2": -4.106, "RPBE": -3.354}, {"member": "bare anatase TiO₂(101)", "note": "Its own record lists a doubt, and the adatom is only metastable on the surface. A rearranged structure has an adsorption energy of -8.49 eV in r²SCAN+rVV10.", "r²SCAN+rVV10": -6.796, "rev-vdW-DF2": -6.671, "PBEsol": -7.221, "HSE06+D3(BJ)": -5.866}, {"member": "bare cubic TaN(100), distorted", "note": "Its own record lists a doubt, and the adatom is only metastable on the surface. A rearranged structure has an adsorption energy of -5.32 eV in rev-vdW-DF2.", "rev-vdW-DF2": -4.813}, {"member": "bare monoclinic HfO₂(-111)", "note": "Its own record lists a doubt, and the adatom is only metastable on the surface. A rearranged structure has an adsorption energy of -4.41 eV in r²SCAN+rVV10.", "r²SCAN+rVV10": -3.683, "rev-vdW-DF2": -3.525, "PBEsol": -3.857, "HSE06+D3(BJ)": -3.507}, {"member": "bare monoclinic ZrO₂(-111)", "note": "Its own record lists a doubt, and the adatom is only metastable on the surface.", "r²SCAN+rVV10": -4.204, "rev-vdW-DF2": -4.05, "HSE06+D3(BJ)": -4.094}, {"member": "bare tetragonal W₂N(001), of the β-Mo₂N type", "note": "Its own record lists a doubt, and the adatom is only metastable on the surface. A rearranged structure has an adsorption energy of -6.94 eV in rev-vdW-DF2.", "rev-vdW-DF2": -6.075, "r²SCAN+rVV10": -6.351, "RPBE": -5.283}, {"member": "bare wurtzite ZnO(10-10)", "note": "Its own record lists a doubt, and the adatom is only metastable on the surface. A rearranged structure has an adsorption energy of -8.25 eV in r²SCAN+rVV10.", "r²SCAN+rVV10": -5.684, "PBEsol": -6.239, "HSE06+D3(BJ)": -5.208}, {"member": "bare α-Al₂O₃(0001)", "note": "Its own record lists a doubt, and the adatom is only metastable on the surface. A rearranged structure has an adsorption energy of -4.95 eV in r²SCAN+rVV10.", "r²SCAN+rVV10": -4.522, "rev-vdW-DF2": -4.509, "PBEsol": -4.786, "HSE06+D3(BJ)": -4.503}, {"member": "bare β-Mo₂N(001)", "note": "Its own record lists a doubt.", "rev-vdW-DF2": -5.659, "r²SCAN+rVV10": -5.786, "RPBE": -4.786}, {"member": "bare β-Si₃N₄(0001)", "note": "Its own record lists a doubt, and the adatom is only metastable on the surface. A rearranged structure has an adsorption energy of -9.88 eV in r²SCAN+rVV10.", "r²SCAN+rVV10": -8.329, "rev-vdW-DF2": -8.175, "PBEsol": -8.746, "HSE06+D3(BJ)": -8.417}, {"member": "bare θ-TaN(0001), ending in Ta", "note": "Its own record lists a doubt.", "rev-vdW-DF2": -6.01, "r²SCAN+rVV10": -6.417, "RPBE": -5.5}], "agreement": {"margin": 0.02, "all methods": {"on_each_member's_sign": {"agree": 26, "disagree": 0}, "on_each_pair's_order": {"agree": 299, "disagree": 8, "too_close_to_tell": 5}}, "rev-vdW-DF2 against r²SCAN+rVV10": {"on_each_member's_sign": {"agree": 25, "disagree": 0}, "on_each_pair's_order": {"agree": 293, "disagree": 4, "too_close_to_tell": 3}, "mean_difference": 0.181, "mean_absolute_difference_as_percent_of_the_mean_size": 3.5, "mean_absolute_difference_in_changes_between_members_as_percent_of_their_mean_size": 11.9}, "HSE06+D3(BJ) against r²SCAN+rVV10": {"on_each_member's_sign": {"agree": 13, "disagree": 0}, "on_each_pair's_order": {"agree": 74, "disagree": 3, "too_close_to_tell": 1}, "mean_difference": 0.215, "mean_absolute_difference_as_percent_of_the_mean_size": 4.3, "mean_absolute_difference_in_changes_between_members_as_percent_of_their_mean_size": 14.1}, "RPBE against r²SCAN+rVV10": {"on_each_member's_sign": {"agree": 13, "disagree": 0}, "on_each_pair's_order": {"agree": 76, "disagree": 0, "too_close_to_tell": 2}, "mean_difference": 0.91, "mean_absolute_difference_as_percent_of_the_mean_size": 15.8, "mean_absolute_difference_in_changes_between_members_as_percent_of_their_mean_size": 11.0}, "PBEsol against r²SCAN+rVV10": {"on_each_member's_sign": {"agree": 12, "disagree": 0}, "on_each_pair's_order": {"agree": 64, "disagree": 2}, "mean_difference": -0.331, "mean_absolute_difference_as_percent_of_the_mean_size": 6.1, "mean_absolute_difference_in_changes_between_members_as_percent_of_their_mean_size": 9.9}}}]}